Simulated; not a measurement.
{"formula": "Sr3SiO", "space_group": "Pnma", "property": "a calculation that gave no result", "of": {"calculation": "a search for hops corrected by DFT", "settings": {"ion": "Sr", "by": "interstitial", "directions": 3}}, "method": {"name": "a search for hops corrected by DFT, for the crystal as relaxed in r²SCAN+rVV10", "program": "UPET 0.3.1, and the DFT code"}, "caution": "The crystal's structure or ground state is in some doubt; see the notes after the results.", "structure": {"cell": {"a": 7.099, "b": 10.044, "c": 7.103}, "sites": [["Sr", "4c", 0.0069, 0.25, 0.0559], ["Sr", "8d", 0.2235, 0.0289, 0.7233], ["Si", "4c", 0.4811, 0.25, -0.004], ["O", "4a", 0, 0, 0]], "relaxed_in": "r²SCAN+rVV10", "starting_structure": "a measured one from the Crystallography Open Database"}, "ground_state": {"method": "r²SCAN+rVV10", "program": "dft", "energy_above_hull_meV_per_atom": 0, "magnetic_order": "none"}, "notes_on_the_results": {"notes": ["No barrier is given for interstitial Sr in all three directions, since one candidate hop's saddle wasn't reached or wasn't sought, and the learned potential's rough energy halfway along it leaves open that this hop gives a lower path. The search ran in the learned potential PET-MAD, in a supercell of 80 atoms that repeats every 14.2 Å, with the crystal's lattice held. The interstitial is made by adding Sr²⁺, against a uniform background charge. As the potential relaxes it in this supercell, without DFT, the interstitial can rest in several forms. Form A is a pair of Sr atoms 2.79 Å apart that share one Sr1 site. Form B, which is 0.04 eV higher, is a pair of Sr atoms 2.79 Å apart that share one Sr1 site. Form C, which is 0.08 eV higher, is at (0.23, 0.14, 0.27), with 2 O at 2.60 Å and 2 Si at 2.91 to 2.98 Å. Form D, which is 0.10 eV higher, is a pair of Sr atoms 2.73 Å apart that share one Sr2 site. In r²SCAN+rVV10, form A is the lowest, and form D is 0.04 eV higher, form B is 0.05 eV higher and form C is 0.06 eV higher. Energies are counted from the interstitial's lowest form, and the potential's values, in the same supercell, are in brackets. Those, and the lengths of the hops, come from structures that the potential relaxed and DFT didn't. The interstitial's hops calculated in r²SCAN+rVV10 are one from form D to form C, in which 2 atoms move together, by 1.91 and 1.08 Å, with its saddle at 0.19 eV (0.20); one from form D to form C, in which 2 atoms move together, by 2.85 and 1.67 Å, at 0.21 eV (0.23); one from form D to form C, in which 3 atoms move together, by 2.52, 1.79 and 1.08 Å, at 0.21 eV (0.24); one from form D to form D, in which 3 atoms move together, by 1.67, 1.59 and 1.08 Å, at 0.22 eV (0.30); one from form A to form C, in which 2 atoms move together, by 1.66 and 1.49 Å, at 0.23 eV (0.23); one from form A to form D, in which 3 atoms move together, by 2.81, 1.67 and 1.13 Å, at 0.28 eV (0.30); one from form B to form C, in which 2 atoms move together, by 1.59 and 1.55 Å, at 0.29 eV (0.30); one from form B to form C, in which 3 atoms move together, by 2.58, 1.79 and 1.22 Å, at 0.29 eV (0.35). The potential's own energies, on structures that it relaxed and DFT didn't, give 0.30 eV in this supercell. Taken as they stand, DFT's give a path in all three directions at 0.28 eV. That figure fails a check, so it may be far off, and doesn't count as a value. In the supercell the potential has 0.20 eV for the saddle that limits its own easiest path, and on the same structures, with no atom moved, a second potential, PET-OMat, has 0.14 eV.", "The remaining notes are on the crystal's structure and ground state.", "In r²SCAN+rVV10, a gap as narrow as this crystal's is often half the real one, or less."]}, "run_times": {"this_calculation": ["The learned potential PET-MAD, relaxations and nudged elastic bands for an interstitial's hops (81 atoms, at least 17 paths, minima and saddles relaxed again with 321 atoms): 26 min on 16 vCPUs (AMD EPYC).", "The learned potential PET-MAD, finite-difference Hessian to precondition DFT's steps, 12 runs (81 atoms): 55 to 73 s each on 4 vCPUs (Intel Xeon), summing to 13 min.", "r²SCAN+rVV10 single point, 24 runs (81 atoms, 4 k-points, charged cell): 64 s to 3.4 min each on 16 vCPUs, summing to 39 min.", "Together these used 18 vCPU-hours."]}}